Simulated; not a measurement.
{"formula": "SrBi2Nb2O9", "space_group": "Cmc2_1", "property": "point defect", "of": {"defect": "Pb on Bi's site"}, "method": {"name": "HSE06 supercell at one k-point, with the atoms held where r²SCAN left them after a search in PBEsol, and corrected for its size", "program": "VASP 6.6.1, with our DFT code for the band gap and the permittivities, and pydefect 0.10.1 for the correction"}, "notes": ["Charges from +1 to −1 were calculated, in a supercell of 112 atoms whose images lie 11.2 Å apart. There, at one mean-value k-point, away from Γ, VASP relaxed eight defect structures with PBEsol, and then, with r²SCAN, the best at each charge that the defect held. A relaxation stops, often at its first step in the second functional, once it is predicted to gain under 4 meV more in the first or 8 meV in the second, and that gain is counted. One that runs out of steps may have up to 50 meV left. The size correction (after Kumagai and Oba) uses a static permittivity of 49 to 185 by axis.", "Spin–orbit coupling is left out, and could move a level in the 6p shell of Pb by half an eV or more, though hardly one in its 6s shell.", "Only the nearest neighbours are listed, so longer bonds may be left out.", "In such a compound of Bi and Nb, HSE06's gap may be too wide as well as too narrow, and the levels' depths err with it."], "caution": "Some of these results are doubtful; see the notes after them.", "structure": {"cell": {"a": 24.981, "b": 5.573, "c": 5.591}, "sites": [["Sr", "4a", 0, 0.25, 0], ["Bi", "8b", 0.1998, 0.2188, 0.078], ["Nb", "8b", 0.0835, 0.2504, 0.4966], ["O", "4a", 0, 0.297, 0.4636], ["O", "8b", 0.0675, 0.0188, 0.7378], ["O", "8b", 0.0847, 0.4754, 0.1987], ["O", "8b", 0.1567, 0.1833, 0.4613], ["O", "8b", 0.2501, 0.479, 0.2829]], "relaxed_in": "r²SCAN", "starting_structure": "a calculated one from the Materials Project"}, "values": {"host_band_gap_eV": 3.64, "stable_charges": null, "transition_levels": [{"charges": "+1/-1", "above_valence_band_eV": null, "below_conduction_band_eV": null}]}, "ground_state": {"method": "r²SCAN", "program": "our DFT code", "energy_above_hull_meV_per_atom": 0, "magnetic_order": "none"}, "notes_on_the_results": {"notes": ["VASP then ran HSE06 on four of the defect's structures and on the perfect cell, with the atoms held. Those are the states that were stable in r²SCAN or might become so, and the hybrid hasn't tested any other charge. The valence-band top is the perfect cell's highest level, moved by r²SCAN's step from its k-point to the true top, and the gap of 3.6 eV is HSE06's by our DFT code. These values leave out spin–orbit coupling, which widens the ground state's gap by 0.02 eV.", "The study in r²SCAN has these doubts. At a charge of +1, but for the move of the valence-band top to HSE06's, holes are bound hardly more deeply than in the perfect crystal, if at all, and may lie on the host. So that charge isn't counted. Whether a charge more positive than −1 is stable isn't known, since that turns on an energy that this method can't give. The hybrid ran only on its structures, so a level beside a charge of +1 isn't settled here either.", "As the Fermi level rises through the gap, the defect's charge seems to go from +1 to −1. (+1/−1) isn't settled, and came out 1.23 eV above the valence-band top and 2.41 eV below the conduction-band bottom. It takes more than one electron at once (negative U), and there the charge 0 lies 0.29 eV higher.", "Counting from the valence-band top, the study from r²SCAN's energies, in the same gap, has (+1/−1) at 1.27 eV. Not all of that study's levels are settled.", "At a charge of −1, it has 6 O at 2.40 to 2.66 Å, where Bi had 6 O at 2.16 to 2.67 Å. At a charge of +1, it has 6 O at 2.16 to 2.38 Å, where Bi had 5 O at 2.16 to 2.57 Å.", "The remaining notes are on the crystal's structure and ground state.", "Without spin–orbit coupling, a wide gap in r²SCAN of an oxide of Bi is typically within about 10% of the measured edge of absorption."], "on_the_method": {"known_error": "Only two deep acceptors' levels were checked, which were 0.06 and 0.13 eV deeper than measured."}}, "run_times": {"this_property": ["Our DFT code, r²SCAN single point (28 atoms, 36 k-points): 16 s on 4 vCPUs (Intel Xeon 6975P-C).", "Our DFT code, HSE06 single point (28 atoms, 36 k-points): 2.2 min on 16 vCPUs (AMD EPYC).", "Our DFT code, HSE06 single point with band energies (28 atoms, 36 k-points, bands at 1 k-point): 3.3 min on 16 vCPUs (AMD EPYC).", "Our DFT code, r²SCAN single point with band energies (28 atoms, 72 k-points, bands at 4 k-points): 15 s on 16 vCPUs (AMD EPYC).", "Our DFT code, r²SCAN DFPT Γ-point phonons, permittivity and Born charges with their ground state (28 atoms, 48 k-points, further k-points of its own for the field's response): 3.0 min on 16 vCPUs (AMD EPYC).", "pydefect, finite-size charge corrections, 16 runs: 2 to 4 s each on 4 vCPUs (AMD EPYC), summing to 49 s.", "Its runs, timed or not, include those on the perfect crystal, and the semilocal search for the defect's structures."]}}